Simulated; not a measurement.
{"formula": "Ba3Ta4O12", "space_group": "Im-3m", "property": "Raman spectrum", "method": {"name": "harmonic modes at Γ, from force constants by perturbation theory in r²SCAN", "program": "The DFT code, with our own scripts for the modes and their symmetries", "known_error": "In our tests on 8 metals, half of 23 measured Raman lines were met within 2.1%, but three were 13 to 15% off."}, "notes": ["Only a few kinds of bond are examined in naming a mode's motion, so it may also stretch others.", "The lines' areas aren't calculated.", "The k-points can move a metal's low modes far: in our tests a denser mesh raised one by half in one metal, and made a large imaginary one real in another.", "The values leave out spin–orbit coupling."], "caution": "Some of these results are doubtful; see the notes after them.", "values": {"lines_allowed_by_symmetry": 5, "strongest_line_cm-1": null, "strongest_line_percent_of_area": null, "strongest_line_efficiency_1e-9_per_cm_per_sr": null, "total_efficiency_1e-9_per_cm_per_sr": null, "lines": [{"frequency_cm-1": 195, "symmetry": "Eg", "kinetic_energy_and_motion": "O 100%"}, {"frequency_cm-1": 344, "symmetry": "T2g", "kinetic_energy_and_motion": "O 100%"}, {"frequency_cm-1": 447, "symmetry": "A1g", "kinetic_energy_and_motion": "O 100%"}, {"frequency_cm-1": 456, "symmetry": "Eg", "kinetic_energy_and_motion": "O 100%"}, {"frequency_cm-1": 735, "symmetry": "T2g", "kinetic_energy_and_motion": "O 100%; stretches Ta–O"}], "optical_modes_by_where_symmetry_allows_them": {"Raman": "A1g + 2Eg + 2T2g", "infrared": "6T1u", "neither Raman nor infrared": "A2g + 2A2u + 2Eu + 2T1g + 4T2u"}}, "structure": {"cell": {"a": 8.09}, "sites": [["Ba", "6b", 0, 0.5, 0.5], ["Ta", "8c", 0.25, 0.25, 0.25], ["O", "24h", 0, 0.2538, 0.2538]], "relaxed_in": "r²SCAN", "starting_structure": "a calculated one from the Alexandria database"}, "ground_state": {"method": "r²SCAN", "program": "dft", "energy_above_hull_meV_per_atom": 26, "magnetic_order": "none"}, "notes_on_the_results": {"notes": ["In r²SCAN the crystal has no gap, so any laser would be in resonance.", "A separate calculation of its harmonic spectrum, by frozen waves, found no imaginary mode at its own wavevectors."]}, "run_times": {"this_property": ["r²SCAN DFPT Γ-point phonons with their ground state (19 atoms, 7×7×7 k-mesh): 34 min on 16 vCPUs (Intel Xeon)."]}}